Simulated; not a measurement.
{"formula": "BiSb3Te6", "space_group": "P2_1/m", "property": "refractive index and optical absorption", "method": {"name": "r²SCAN+rVV10 by independent particles, moved to HSE06's gap, without excitons, local fields, phonons or spin–orbit coupling", "program": "dft", "known_error": "In our test on PbTe, whose gap spin–orbit coupling nearly closes, this method falsely made it a solar cell of 28% efficiency."}, "notes": ["If p, d or f levels of Bi, Sb and Te form a band edge, spin–orbit coupling mixes them, which can brighten a weak or forbidden transition, though not one that parity forbids.", "The onsets share the error of HSE06's gap. In our tests on 56 compounds of Tl, Pb or Bi, HSE06 without spin–orbit coupling missed the measured gap by 0.5 eV on average, and was usually too wide.", "Coordinates of k are in the reciprocal axes of the conventional cell.", "The remaining notes are on the crystal's structure and ground state.", "Without spin–orbit coupling, the gap in r²SCAN+rVV10 of a compound of Pb, Bi or Po can be far wider than the real one, as it is in PbTe and Bi₂Te₃.", "With spin–orbit coupling a gap in r²SCAN+rVV10 is usually too narrow, so it needn't be nearer the real one than the gap without."], "caution": "Some of these results are doubtful; see the notes after them.", "values": {"refractive_index_at_long_wavelengths": 4.79, "electronic_permittivity": 23.0, "refractive_index_at_589_nm": 5.24, "refractive_index_at_589_nm_by_polarisation": {"along b": 4.94, "nearly perpendicular to the bc plane": 5.64, "at 9° from c": 5.29}, "birefringence_at_long_wavelengths": 0.641, "birefringence_at_589_nm": 0.696, "abbe_number": null, "onset_of_direct_absorption_at_1_per_μm_eV": 0.89, "onset_above_band_gap_eV": 0.27, "onset_of_direct_absorption_at_10_per_μm_eV": 1.24, "direct_absorption_at_589_nm_per_μm": 63, "efficiency_of_an_ideal_solar_cell_0.5_μm_thick_by_direct_absorption_percent": 16.3}, "structure": {"cell": {"a": 12.607, "b": 4.279, "c": 13.454, "beta": 106.85}, "sites": [["Bi", "2e", 0.1698, 0.25, 0.4765], ["Sb", "2e", 0.3565, 0.25, 0.9419], ["Sb", "2e", 0.5819, 0.25, 0.6393], ["Sb", "2e", 0.9349, 0.25, 0.1613], ["Te", "2e", 0.1313, 0.25, 0.9904], ["Te", "2e", 0.2493, 0.25, 0.2864], ["Te", "2e", 0.5726, 0.25, 0.8914], ["Te", "2e", 0.6163, 0.25, 0.4386], ["Te", "2e", 0.7408, 0.25, 0.226], ["Te", "2e", 0.9927, 0.25, 0.6297]], "relaxed_in": "r²SCAN+rVV10", "starting_structure": "a calculated one from the Alexandria database"}, "ground_state": {"method": "r²SCAN+rVV10", "program": "dft", "energy_above_hull_meV_per_atom": 38, "magnetic_order": "none"}, "notes_on_the_results": {"notes": ["Spin–orbit coupling takes much of HSE06's gap, so this spectrum, which lacks it, may be far from the real one.", "Every transition is moved up by 0.19 eV, which makes the least direct gap 0.86 eV, as in HSE06. The band gap in HSE06 is 0.61 eV, and without phonons nothing is absorbed between the two.", "The transition across r²SCAN+rVV10's least direct gap, at a point near k = (0.48, 0, −0.35), is weak: its Kane energy 2|p|²/m is 0.52 eV, as a mean over polarisations. The first transition at that point whose mean Kane energy is 1 eV or more lies 0.47 eV higher.", "The polarisations' onsets lie close together: their spread, from where one reaches 1 per μm to where all do, is 0.08 eV.", "Up to 8 eV, the mean ε₂, smoothed, has a peak of 33 at 2.4 eV.", "Light of 589 nm lies above the direct gap, so the index there is the real part of a complex one, which we haven't tested and which can change fast with the wavelength. The mean index doesn't rise from 656 nm to 486, where it is 5.68 and 4.36, so it has no Abbe number.", "Sunlight (AM1.5G) offers 61.7 mA/cm² above the band gap of 0.61 eV, of which a film 500 nm thick on a mirror, with no reflection at its front, absorbs 52.0 by direct transitions. With only the radiative loss of a perfect absorber with that gap, a film's efficiency would be 16.3%.", "Spin–orbit coupling, which is left out, narrows the least direct gap by 0.54 eV, and may move the onsets by as much. A solar cell's efficiency could be far from this one.", "Spin–orbit coupling may invert these bands, which would make this spectrum's edge false.", "The remaining notes are on the crystal's structure and ground state.", "The crystal lies 38 meV per atom above another structure of this formula, one from the Materials Project in space group Cm."]}, "run_times": {"this_property": ["HSE06 single point with band energies (20 atoms, 18 k-points, bands at 8 k-points): 72 s on 32 vCPUs (AMD EPYC).", "r²SCAN+rVV10 single point with independent-particle optics, 2 runs (20 atoms, 48 k-points): 37 s (1 k-point for the optics, 34 empty bands) and 49 min (118 empty bands) on 16 vCPUs (AMD EPYC).", "Together these used 14 vCPU-hours."]}}